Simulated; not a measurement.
{"formula": "VCoGe", "space_group": "Pnma", "property": "orbital make-up of the electronic states", "method": {"name": "r²SCAN, with Löwdin's projections of the states", "program": "our DFT code", "known_error": "In our tests on 61 crystals, our DFT code and VASP agreed within 0.05 eV on a centre and 1 point on a share nine times in ten, but another choice of orbitals often changes a share by 10 to 60% of itself, and typically moves a centre by 0.1 eV, or by 0.3 for an early metal's d and 0.7 for a metal's p."}, "notes": ["Our DFT code projects the states on free atoms' orbitals, made orthogonal by Löwdin's method, and our own script averages over energy, so counts and shares are approximate.", "A shell's centre is the mean energy of the middle 80% of its filled states, over all its element's atoms, and its marks are the means around their 10% and 90% points. Its count includes its share of the bonds, so a formally empty shell has one too.", "Energies are from the Fermi level, and states are counted down to −12 eV, or −17 for V 3d, Ge 4s and Ge 4p. A shell may have gaps between its marks, so its centre is a mean and needn't be a level. Weight in a distant band can pull a mark far out, and the centre too.", "Densities of states are of both spins, and are converged to about 5%, except beside narrow peaks and in dips. Those at the Fermi level are averaged over about 0.1 eV, so beside a steep edge they take in its tail.", "The rest of the states lies in shells that aren't named, such as most elements' outer s, or in no orbital, as between the atoms. Most metals' empty p shells aren't projected on, so their neighbours' counts and shares take in part of that weight.", "The remaining notes are on the crystal's structure and ground state.", "r²SCAN puts the magnetic metals Cr, Fe and Co too low in energy beside many of their compounds, so one that has been made can seem unstable, most of all where that element is among its competing phases.", "r²SCAN can give a metal moments that are too large, or that the real one lacks, and can choose the wrong order.", "r²SCAN's large moments on V made several metals' volumes over 5% too large in our tests."], "caution": "The crystal's structure or ground state is in some doubt; see the notes after the results.", "values": {"filled_shells": {"V 3d": {"electrons_per_atom": 3.9, "centre_eV": -1.75, "lower_mark_eV": -4.6, "upper_mark_eV": -0.4}, "Co 3d": {"electrons_per_atom": 8.0, "centre_eV": -1.96, "lower_mark_eV": -3.9, "upper_mark_eV": -0.7}, "Ge 4s": {"electrons_per_atom": 1.4, "centre_eV": -9.66, "lower_mark_eV": -11.0, "upper_mark_eV": -6.1}, "Ge 4p": {"electrons_per_atom": 3.2, "centre_eV": -3.85, "lower_mark_eV": -5.9, "upper_mark_eV": -1.4}}, "states_at_the_fermi_level_per_eV_per_atom": 0.25, "mean_states_per_eV_per_atom_in_ranges_from_the_fermi_level": {"−1.5 to 0 eV": 1.22, "−0.3 to 0 eV": 0.6, "0 to 0.3 eV": 0.55, "0 to 1.5 eV": 0.79}, "shares_at_the_fermi_level_percent": {"V 3d": 57, "Co 3d": 34, "Ge 4p": 5, "Ge 4s": 1, "the rest": 3}, "states_at_the_fermi_level_per_eV_per_atom_of_its_element": {"V 3d": 0.43, "Co 3d": 0.25, "Ge 4s": 0.005, "Ge 4p": 0.041}}, "structure": {"cell": {"a": 5.965, "b": 3.775, "c": 6.912}, "sites": [["V", "4c", 0.0232, 0.25, 0.1863], ["Co", "4c", 0.1481, 0.25, 0.5507], ["Ge", "4c", 0.264, 0.25, 0.8761]], "relaxed_in": "r²SCAN", "starting_structure": "a calculated one from the Materials Project"}, "ground_state": {"method": "r²SCAN", "program": "our DFT code", "energy_above_hull_meV_per_atom": 97, "magnetic_order": "antiferromagnetic"}, "notes_on_the_results": {"notes": ["Within 1.5 eV of the Fermi level the density of states, per eV and atom and averaged over about 0.1 eV, is highest (1.69) at −1.35 eV. It stays above half of that from −2.43 to −0.28 eV. Within 1.5 eV of the Fermi level it is lowest (0.25) at the Fermi level.", "The remaining notes are on the crystal's structure and ground state.", "The crystal lies 97 meV per atom above another structure of this formula, one from Alexandria in space group F-43m.", "In its magnetic order, a distortion strains the crystal by up to 0.5% and shifts atoms by up to 0.02 Å, which is averaged out in the structure that is given."]}, "run_times": {"this_property": ["Our DFT code, r²SCAN single point with density of states (24 atoms, 150 k-points, 990-point k-mesh for the density of states, spin-polarised): 9.9 min on 16 vCPUs (AMD EPYC)."]}}